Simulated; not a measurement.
{"formula": "SrIrIn5", "space_group": "P4/mmm", "property": "surface energy and work function", "of": {"face": "(1 0 1)", "termination": "half a plane of Sr, with In at 0.77 Å beneath it as cut"}, "method": {"name": "r²SCAN on a slab", "program": "dft", "known_error": "In our r²SCAN tests, work functions were 0.2 eV too low on average and up to 0.7 (37 faces of 16 crystals), and five elements' mean surface energies within 21% of measurement; compounds' are untested."}, "notes": ["The surface stress is rough: in our test on one face of a metal, it went from 0.8 to 1.9 N/m with the mesh and the thickness.", "The cut leaves half of one plane on each side, and a face that ends in a whole plane can have very different values.", "The cut breaks 16.5 In–In (2.94 to 3.34 Å), 14.1 Sr–In (3.34 Å) and 4.7 Ir–In (2.78 Å) bonds per nm², for the two new faces together.", "The slab is bare and stoichiometric. A learned potential (PET-OMat) chose its cut and starting positions, from which r²SCAN relaxed it, with its middle held. A reconstruction may have been missed, and no other thickness was tried.", "The values leave out spin–orbit coupling."], "structure": {"cell": {"a": 4.728, "c": 7.658}, "sites": [["Sr", "1a", 0, 0, 0], ["Ir", "1b", 0, 0, 0.5], ["In", "1c", 0.5, 0.5, 0], ["In", "4i", 0, 0.5, 0.3078]], "relaxed_in": "r²SCAN", "starting_structure": "a calculated one from the Alexandria database", "slab": {"atoms": 56, "thickness_A": 16.1, "surface_cell": {"a": 9.0, "b": 9.46, "gamma": 90.0}}}, "values": {"surface_energy_J_per_m2": 0.82, "work_function_eV": 2.98, "tensile_surface_stress_averaged_over_directions_N_per_m": 1.3, "outer_atoms_move_out_from_slab_middle_A": {"Sr": 0.0}}, "ground_state": {"method": "r²SCAN", "program": "dft", "energy_above_hull_meV_per_atom": 28, "magnetic_order": "none"}, "notes_on_the_results": {"notes": ["Another cut of this face gives 0.84 J/m², as the mean of its two sides."]}, "run_times": {"this_property": ["The learned potential PET-OMat, first guess at the structure, which DFT may not use (7 atoms): 12 s on 4 vCPUs (AMD EPYC).", "The learned potential PET-OMat, screening and relaxations of candidate slabs, 3 runs (at most 112 atoms): from 78 s (1 face) to 5.7 min (13 faces) on 16 vCPUs (AMD EPYC), summing to 8.3 min.", "r²SCAN relaxation in a fixed cell, 5 runs (cell with vacuum): from 35 s (14 atoms, 64 k-points, 4 steps) to 4.0 min (56 atoms, 20 k-points, 7 steps) on 16 vCPUs (Intel Xeon), summing to 8.8 min.", "r²SCAN single point, 4 runs: from 26 s (7 atoms, 1,296 k-points) to 1.7 min (7 atoms, 1,428 k-points) on 4 vCPUs (Intel Xeon), summing to 4.3 min.", "r²SCAN single point, 6 runs: from 31 s (14 atoms, 672 k-points) to 2.4 min (56 atoms, 42 k-points, cell with vacuum) on 16 vCPUs (Intel Xeon), summing to 8.1 min.", "Together these used 7.0 vCPU-hours.", "These runs were for 5 cuts of its faces together."]}}